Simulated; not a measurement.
{"formula": "Hf2NbMn8Al", "space_group": "P3m1", "property": "orbital make-up of the electronic states", "method": {"name": "r²SCAN, with Löwdin's projections of the states", "program": "our DFT code", "known_error": "In our tests on 61 crystals, our DFT code and VASP agreed within 0.05 eV on a centre and 1 point on a share nine times in ten, but another choice of orbitals often changes a share by 10 to 60% of itself, and typically moves a centre by 0.1 eV, or by 0.3 for an early metal's d and 0.7 for a metal's p."}, "notes": ["Our DFT code projects the states on free atoms' orbitals, made orthogonal by Löwdin's method, and our own script averages over energy, so counts and shares are approximate.", "A shell's centre is the mean energy of the middle 80% of its filled states, over all its element's atoms, and its marks are the means around their 10% and 90% points. Its count includes its share of the bonds, so a formally empty shell has one too.", "Energies are from the Fermi level, and states are counted down to −12 eV, or −17 for Hf 5d, Nb 4d and Al 3p. A shell may have gaps between its marks, so its centre is a mean and needn't be a level. Weight in a distant band can pull a mark far out, and the centre too.", "Densities of states are of both spins, and are converged to about 5%, except beside narrow peaks and in dips. Those at the Fermi level are averaged over about 0.1 eV, so beside a steep edge they take in its tail.", "The rest of the states lies in shells that aren't named, such as most elements' outer s, or in no orbital, as between the atoms. Most metals' empty p shells aren't projected on, so their neighbours' counts and shares take in part of that weight.", "These states are calculated without spin–orbit coupling, which would split Hf 5d.", "The remaining notes are on the crystal's structure and ground state.", "r²SCAN can give a metal moments that are too large, or that the real one lacks, and can choose the wrong order.", "r²SCAN's large moments on Mn made several metals' volumes over 5% too large in our tests."], "caution": "The crystal's structure or ground state is in some doubt; see the notes after the results.", "structure": {"cell": {"a": 5.06, "c": 8.081}, "sites": [["Hf", "1a", 0, 0, 0], ["Hf", "1b", "1/3", "2/3", 0.4928], ["Nb", "1a", 0, 0, 0.638], ["Mn", "1c", "2/3", "1/3", 0.0674], ["Mn", "1c", "2/3", "1/3", 0.5684], ["Mn", "3d", 0.4953, 0.5047, 0.8158], ["Mn", "3d", 0.8385, 0.1615, 0.3157], ["Al", "1b", "1/3", "2/3", 0.1261]], "relaxed_in": "r²SCAN", "starting_structure": "a calculated one, made by putting other elements into a structure from the Materials Project or the Crystallography Open Database and relaxing it with the learned potential PET-OMat"}, "values": {"filled_shells": {"Hf 5d": {"electrons_per_atom": 3.2, "centre_eV": -2.17, "lower_mark_eV": -4.6, "upper_mark_eV": -0.4}, "Nb 4d": {"electrons_per_atom": 4.4, "centre_eV": -1.95, "lower_mark_eV": -4.3, "upper_mark_eV": -0.5}, "Mn 3d": {"electrons_per_atom": 5.7, "centre_eV": -2.76, "lower_mark_eV": -4.2, "upper_mark_eV": -0.8}, "Al 3p": {"electrons_per_atom": 2.7, "centre_eV": -3.17, "lower_mark_eV": -5.7, "upper_mark_eV": -0.8}}, "states_at_the_fermi_level_per_eV_per_atom": 0.73, "mean_states_per_eV_per_atom_in_ranges_from_the_fermi_level": {"−1.5 to 0 eV": 0.93, "−0.3 to 0 eV": 0.73, "0 to 0.3 eV": 0.69, "0 to 1.5 eV": 1.0}, "shares_at_the_fermi_level_percent": {"Mn 3d": 54, "Hf 5d": 17, "Nb 4d": 13, "Al 3p": 2, "the rest": 14}, "states_at_the_fermi_level_per_eV_per_atom_of_its_element": {"Hf 5d": 0.73, "Nb 4d": 1.1, "Mn 3d": 0.6, "Al 3p": 0.2}}, "ground_state": {"method": "r²SCAN", "program": "our DFT code", "energy_above_hull_meV_per_atom": 35, "magnetic_order": "antiferromagnetic"}, "notes_on_the_results": {"notes": ["Within 1.5 eV of the Fermi level the density of states, per eV and atom and averaged over about 0.1 eV, is highest (1.25) at the upper end of that range. Within 1.5 eV of the Fermi level it is lowest (0.61) at +0.25 eV.", "The remaining notes are on the crystal's structure and ground state.", "In its magnetic order, a distortion strains the crystal by up to 1.4% and shifts atoms by up to 0.07 Å, which is averaged out in the structure that is given."]}, "run_times": {"this_property": ["Our DFT code, r²SCAN single point with density of states (24 atoms, 140 k-points, 832-point k-mesh for the density of states, spin-polarised): 6.7 min on 16 vCPUs (AMD EPYC)."]}}